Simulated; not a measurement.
{"formula": "Ca2Au3Sb", "space_group": "Pmm2", "property": "Bader charges", "method": {"name": "r²SCAN, with Bader's analysis of the density", "program": "our DFT code", "known_error": "In our tests on over 100 crystals, our DFT code's and VASP's mean charges of an element differed by 0.01 e in the median, and by about 0.3 e at most, in perchlorates, where our DFT code's match a calculation with all the electrons."}, "notes": ["Sites are numbered by element in the order of the structure's list, and are given only where an element's atoms differ by 0.05 e or more.", "A Bader charge is not an oxidation state: in a salt it's usually smaller, and in an alloy it also counts how the atoms share the space.", "Our own script averages the atoms' charges, and gives any maximum of the density on a bond between two like atoms of a non-metal or metalloid to those atoms.", "Electrons between the atoms, as in an electride, count as an atom's unless the density has a maximum there.", "The values leave out spin–orbit coupling."], "values": {"mean_charges_e": {"Ca": 1.45, "Au": -0.84, "Sb": -0.37}, "charges_of_unlike_sites_e": {"Au1": -0.81, "Au2": -0.82, "Au3": -0.89}, "mean_basin_volumes_Å3": {"Ca": 13.7, "Au": 27.4, "Sb": 30.0}}, "structure": {"cell": {"a": 3.555, "b": 4.639, "c": 8.463}, "sites": [["Ca", "1a", 0, 0, 0], ["Ca", "1b", 0, 0.5, 0.4511], ["Au", "1c", 0.5, 0, 0.3106], ["Au", "1c", 0.5, 0, 0.6337], ["Au", "1d", 0.5, 0.5, 0.1351], ["Sb", "1d", 0.5, 0.5, 0.8035]], "relaxed_in": "r²SCAN", "starting_structure": "a calculated one, made by putting other elements into a structure from the Materials Project or the Crystallography Open Database and relaxing it with the learned potential PET-OMat"}, "ground_state": {"method": "r²SCAN", "program": "our DFT code", "energy_above_hull_meV_per_atom": 50, "magnetic_order": "none"}, "notes_on_the_results": {"notes": ["The remaining notes are on the crystal's structure and ground state.", "Another structure of this formula, one from Alexandria in space group Fmmm, lies 10 meV per atom below the crystal."]}, "run_times": {"this_property": ["Our DFT code, r²SCAN single point with Bader charges (6 atoms, 630 k-points): 26 s on 4 vCPUs (AMD EPYC)."]}}